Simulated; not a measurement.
{"formula": "FrAuUTe3", "space_group": "Cmcm", "property": "magnetic ground state among collinear orders", "method": {"name": "r²SCAN+rVV10", "program": "dft", "known_error": "On compounds of Ce, Yb and the actinides in our tests, it told rightly whether a magnet has a net moment or is an antiferromagnet in 29 of 41, and gave moments to 30 of 43 that have no magnetic order."}, "notes": ["The moments are spins alone, and a site's is that within a sphere whose radius is about 0.4 of its atom's shortest bond.", "A label such as Te1 counts that element's sites, in the structure's order.", "Nearly all the compounds of Fr from which the hull is built are copies of like elements' compounds, so a missing competing phase is likelier than usual.", "A partly filled 5f shell has several states in r²SCAN, and a calculation can end in one that is up to 0.1 eV per atom above the lowest, with another gap and another ranking of the magnetic orders.", "The moments on uranium are the spins alone, without the orbital moment, which opposes the spin and is usually as large or larger. The real moments on uranium, and their order, may be quite different, or they may vanish.", "Spin–orbit coupling, which is left out, splits the 5f bands of uranium, and may change the band gap markedly.", "With moments on an open 5f shell, the gap in r²SCAN+rVV10 was typically one to two thirds of HSE06's in our tests, both without spin–orbit coupling, which may narrow them."], "caution": "Some of these results are doubtful; see the notes after them.", "structure": {"cell": {"a": 4.396, "b": 17.165, "c": 11.442}, "sites": [["Fr", "4c", 0, 0.2517, 0.25], ["Au", "4c", 0, 0.5384, 0.25], ["U", "4a", 0, 0, 0], ["Te", "4c", 0, 0.9378, 0.25], ["Te", "8f", 0, 0.3766, 0.5478]], "relaxed_in": "r²SCAN+rVV10", "starting_structure": "a guess, made by putting other elements into another crystal's structure, with its cell estimated from like compounds, by learned potentials and a fit to DFT's volumes"}, "values": {"magnetic_order": "antiferromagnetic", "kind_of_order_is_decided_in_this_method": true, "net_moment_μB_per_formula_unit": 0.0, "site_moments_μB": {"U": [2.19, -2.19], "Te1": [0.06, -0.06]}, "list_of_orders": [{"order": "the ground state's order (spins opposed in all of the U–U pairs at 4.40 Å, none at 5.72 Å and half at 8.86 Å)", "energy_meV_per_magnetic_atom": -31}, {"order": "spins opposed in none of the U–U pairs at 4.40 Å, all at 5.72 Å and all at 8.86 Å", "energy_meV_per_magnetic_atom": -11.3}, {"order": "spins opposed in none of the U–U pairs at 4.40 Å, all at 5.72 Å and none at 8.86 Å", "energy_meV_per_magnetic_atom": -10.8}, {"order": "spins opposed in none of the U–U pairs at 4.40 Å, half at 5.72 Å and none at 8.86 Å", "energy_meV_per_magnetic_atom": -1.5}, {"order": "parallel spins", "energy_meV_per_magnetic_atom": 0}]}, "ground_state": {"method": "r²SCAN+rVV10", "program": "dft", "energy_above_hull_meV_per_atom": 0}, "notes_on_the_results": {"notes": ["By their coarse meshes of k-points, the list's energies can be several meV off.", "Spins are opposed in all of the U–U pairs at 4.40 Å and in none at 5.72 Å. The spins form alternating (110) layers, 4.3 Å apart.", "This is the lowest state found from ten collinear starts. The list's distances and energies, per U, are from rougher runs with fewer k-points, on the structure relaxed from parallel spins. With the two compared states relaxed and with the full k-points, this state lies 1.4 meV per U below parallel spins. The list leaves out further states, from −1.3 up. In the list, the states at −11.3 and −10.8 are metals.", "The list's differences are far larger than the final runs', so its states probably have other fillings of the orbitals, and those differences aren't couplings of the spins.", "Its bands and formation energy have no values with spin–orbit coupling, since the further runs for that didn't find the crystal's gap again, even without the coupling.", "The sizes of their spin moments in μB with the coupling, and in brackets without it, are: U 2.05 (2.16)."]}}